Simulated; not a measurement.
{"formula": "Ba2Ag4Zn3In", "space_group": "P-4m2", "property": "electric field gradients and quadrupole couplings", "method": {"name": "r²SCAN", "program": "dft", "known_error": "In our tests on 74 crystals, 83 quadrupole couplings of various elements lay typically 10% from the measured ones, and within 25% four times in five, though small ones can be far off."}, "notes": ["The gradients are for atoms at rest. Vzz is the tensor's principal value of largest size. A coupling is the size of eQVzz/h, for the isotope's tabulated quadrupole moment Q (Stone, IAEA, INDC(NDS)-0833, 2021). A site's number counts its element's sites in the structure's order.", "Spin–orbit coupling is left out, which can move the gradients at and beside In. In our tests it moved some heavy elements' by next to nothing, and Bi's in Bi₂Se₃ by over half."], "values": {"sites": {"Ba": {"Vzz_1e21_V_per_m2": -1.98, "asymmetry": 0.46, "isotope": "137Ba", "quadrupole_coupling_size_MHz": 11.3, "highest_NQR_line_MHz": 5.85}, "Ag1": {"Vzz_1e21_V_per_m2": 9.2, "asymmetry": 0.0}, "Ag2": {"Vzz_1e21_V_per_m2": 8.93, "asymmetry": 0.0}, "Ag3": {"Vzz_1e21_V_per_m2": 4.74, "asymmetry": 0.07}, "Zn1": {"Vzz_1e21_V_per_m2": 2.91, "asymmetry": 0.0, "isotope": "67Zn", "quadrupole_coupling_size_MHz": 8.6, "highest_NQR_line_MHz": 2.58}, "Zn2": {"Vzz_1e21_V_per_m2": -1.51, "asymmetry": 0.03, "isotope": "67Zn", "quadrupole_coupling_size_MHz": 4.47, "highest_NQR_line_MHz": 1.34}, "In": {"Vzz_1e21_V_per_m2": -4.67, "asymmetry": 0.0, "Vzz_axis": "along c", "isotope": "115In", "quadrupole_coupling_size_MHz": 87.2, "highest_NQR_line_MHz": 14.5}}}, "structure": {"cell": {"a": 4.767, "c": 10.641}, "sites": [["Ba", "2g", 0, 0.5, 0.2411], ["Ag", "1a", 0, 0, 0], ["Ag", "1b", 0.5, 0.5, 0], ["Ag", "2g", 0, 0.5, 0.6363], ["Zn", "1c", 0.5, 0.5, 0.5], ["Zn", "2g", 0, 0.5, 0.8867], ["In", "1d", 0, 0, 0.5]], "relaxed_in": "r²SCAN", "starting_structure": "a calculated one from the Alexandria database"}, "ground_state": {"method": "r²SCAN", "program": "dft", "energy_above_hull_meV_per_atom": 67, "magnetic_order": "none"}, "notes_on_the_results": {"notes": ["By Löwdin's projections, In's p orbital along the axis of Vzz holds 0.87 electrons, and the two across it 0.89 each on average. These counts move charge from anions to cations, so they compare only between sites with like neighbours, and to about 0.03 electron. In our tests an imbalance of under 0.2 electron followed the gradient poorly.", "At Ba, Ag1, Ag2, Ag3, Zn1 and Zn2, a coarser mesh of k-points may change the gradient by up to a quarter, or by 0.04 × 10²¹ V/m² where it is small."]}, "run_times": {"this_property": ["r²SCAN single point with electric field gradients, 2 runs (10 atoms): 15 s (768 k-points) and 32 s (1,620 k-points) on 16 vCPUs (AMD EPYC).", "r²SCAN single point (10 atoms, 384 k-points): 40 s on 4 vCPUs (AMD EPYC).", "Together these used 15 vCPU-minutes."]}}